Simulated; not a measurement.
{"material": "amorphous SiO₂/largely crystalline HfO₂ with an oxide layer of Po", "family": "dipole layers between amorphous silica and largely crystalline hafnia", "design": {"dopant": "Po", "codopant": null, "share": 50}, "added_cations_1e14_per_cm2": {"Po": 7.26}, "method": "Learned potentials made this structure. NEP89 quenched the two films, and PET-MAD relaxed them, and then, with every mass set to 25 u, melted the middle of the stack at 5000 K, held it at 3200 K for 4.5 ps, cooled it to 1400 K in 9 ps and then to 100 K, and relaxed it. r²SCAN at 500 eV (PAW, Γ point, dipole correction) then relaxed it for up to 12 steps, towards 0.12 eV/Å. Atoms tagged 0 stayed where the potentials put them, and those tagged 2 moved as one body. The undoped stacks' and crystalline oxides' values were calculated beforehand in the DFT code, with the same PAW files. A threshold shift is the vacuum step of a blank, which is the same stack with a layer of HfO₂, less this stack's.", "check_against_measurements": "This method missed its check: for six elements, differences between mean shifts were 0.32 V off, where 0.25 was allowed and predicting no change gives 0.44. That supports a large change's direction, and not its size. The other quantities are unchecked. No measured shift was compared for Po.", "limits": "There is no silicon channel, gate metal or fixed charge, and the layer was put at the interface by hand. The potentials have no explicit long-range electrostatics. PET-MAD's energies favour large dipoles more than r²SCAN's do, so it probably exaggerates differences between layers. The slab's free faces can set its gap. The melt's height is fixed by an assumed volume for each oxide, which the added thickness mostly repeats.", "note": "This is one small glass. Its step scatters from glass to glass by 0.6 to 1.2 V, depending on the layer, so only the mean of many is a prediction. A state's shares are as the DFT code divides it among the atoms, and another division would give other shares.", "zero_of_the_shifts": "The blank only adds HfO₂ to HfO₂, which should shift nothing, yet its vacuum step lies 0.26 ± 0.05 V from that of the stack with no layer, for an unknown cause. So the zero of these shifts is unsure by about that much, and those from the blank were mostly more negative than the measured ones.", "threshold_shift_of_all_cells_V": {"mean": -0.785, "standard_error": 0.059, "cells": 126, "mean_from_the_stack_with_no_layer": -0.517}, "r2SCAN": {"vacuum_step_hafnia_less_silica_eV": -0.716, "slab_gap_eV": 2.553, "highest_filled_state_shares": {"Si": 0.0, "O": 0.94, "Hf": 0.05, "Po": 0.0}, "lowest_empty_state_shares": {"Si": 0.03, "O": 0.49, "Hf": 0.0, "Po": 0.47}, "threshold_shift_V": -0.445, "largest_force_left_eV_per_angstrom": 0.532, "dopants": {"Po": {"effective_coordination_number": 3.66, "oxygen_bond_angstrom": 2.092, "share_of_its_oxygens_on_Si": 0.36, "share_of_its_oxygens_on_Hf": 0.48}}, "Si_O_Si_bridges": 41, "oxygens_on_one_Si": 15, "O_O_bonds": 0}, "structure_from_the_learned_potentials": {"cell_angstrom": [10.5, 10.5, 30.0], "elements": "Si Si O O Si O Si O Si Si O O O O O O Si O O Si O O Si O O O O O Si O O O O Si O O Si Si O O Si O Si Si O O Si Si O O O O O O Si O O O O O O O Si O O Si O Si Si O O Si O O O O O O Hf O Hf O O O Hf O O O O O O O Hf O O Hf O O O Hf O Hf Hf Hf Hf O Hf O Hf Hf O Hf O O O O O Hf O O Hf Hf O O Hf Hf O O O O O O O O O Hf Hf O O O Hf O Hf Hf Po O O Po O Po O O Po O Po O O Po O O O Po O O O Po O O", "tags": "010100001110000111011110010011111110011000011100010101100011100111101110222111122111211111221222111121221221211221212112212121111211122211211112111111111111111111111111", "positions_angstrom": [[4.026, 0.804, 6.213], [8.681, 4.809, 10.515], [7.85, 9.579, 5.367], [8.05, 6.124, 9.852], [6.425, 9.243, 6.124], [7.815, 1.216, 8.58], [9.622, 6.257, 6.042], [5.628, 2.714, 8.86], [4.953, 7.854, 11.094], [4.282, 3.018, 11.861], [1.779, 5.458, 11.881], [0.784, 2.546, 5.522], [5.471, 4.987, 5.573], [0.204, 5.222, 5.342], [9.85, 6.064, 7.661], [5.959, 7.694, 9.83], [6.983, 2.188, 9.6], [1.905, 9.735, 9.432], [6.724, 6.075, 7.634], [6.584, 6.336, 9.218], [10.171, 4.541, 9.81], [3.765, 3.681, 10.441], [2.461, 4.994, 13.296], [9.876, 7.841, 5.695], [8.093, 5.905, 5.532], [4.691, 9.426, 11.327], [2.8, 4.302, 5.461], [1.184, 4.244, 7.534], [4.969, 6.723, 13.91], [6.417, 4.94, 18.229], [1.655, 6.091, 9.254], [3.408, 6.26, 13.739], [7.916, 3.461, 10.018], [4.705, 4.008, 9.172], [5.612, 5.19, 9.759], [3.598, 0.368, 7.746], [8.024, 10.09, 8.49], [2.062, 6.568, 10.751], [5.563, 7.197, 12.457], [4.524, 2.376, 6.057], [1.084, 0.961, 5.825], [5.212, 10.276, 5.74], [9.383, 9.387, 5.936], [8.829, 9.269, 11.465], [3.426, 3.706, 13.069], [3.962, 1.433, 11.741], [1.238, 4.073, 5.923], [2.177, 0.593, 8.535], [4.113, 4.438, 7.714], [8.95, 8.447, 18.614], [6.049, 7.687, 5.726], [3.582, 7.076, 10.733], [2.629, 0.649, 5.344], [8.265, 9.382, 9.93], [7.984, 9.736, 19.267], [6.734, 9.429, 7.727], [9.28, 9.691, 7.542], [1.032, 0.646, 7.413], [7.96, 10.06, 12.544], [8.826, 4.996, 12.11], [1.106, 7.832, 11.056], [10.432, 10.447, 5.244], [4.257, 4.004, 6.156], [6.783, 1.186, 10.842], [1.905, 1.798, 9.563], [1.327, 9.4, 10.899], [10.347, 10.114, 11.194], [0.467, 5.274, 8.554], [3.801, 10.425, 12.25], [9.131, 7.808, 12.057], [2.255, 9.945, 12.088], [6.55, 6.152, 6.04], [5.502, 9.852, 23.945], [7.968, 8.432, 22.602], [2.952, 9.975, 24.058], [0.601, 3.299, 16.537], [6.087, 1.634, 18.312], [0.174, 1.356, 22.014], [2.134, 3.088, 18.143], [10.475, 10.003, 24.101], [9.804, 1.429, 23.748], [9.31, 5.532, 17.697], [0.234, 8.258, 22.055], [9.18, 1.315, 15.193], [9.57, 4.766, 23.615], [1.407, 4.74, 14.461], [1.91, 1.153, 14.983], [6.634, 6.656, 20.203], [9.335, 3.056, 19.807], [0.218, 4.793, 21.982], [3.063, 6.633, 23.986], [7.992, 4.581, 22.431], [2.315, 10.257, 18.412], [0.567, 3.092, 23.894], [8.436, 6.458, 24.076], [6.723, 10.037, 22.375], [4.321, 7.766, 17.924], [1.436, 3.157, 20.233], [5.423, 5.149, 21.992], [7.825, 6.641, 18.375], [5.531, 1.376, 22.139], [5.134, 8.298, 19.829], [4.207, 8.315, 23.496], [1.896, 3.088, 22.369], [10.209, 1.273, 19.896], [2.719, 8.342, 22.082], [1.608, 10.038, 22.452], [9.053, 2.224, 12.387], [4.258, 1.129, 23.749], [10.353, 4.771, 19.878], [1.878, 6.683, 16.545], [9.629, 8.108, 23.653], [0.376, 6.518, 23.957], [9.173, 9.918, 20.489], [2.797, 4.88, 22.141], [3.955, 6.676, 20.176], [5.784, 1.819, 24.756], [5.168, 5.003, 19.905], [1.176, 4.98, 18.263], [8.654, 3.038, 24.457], [6.933, 6.407, 22.558], [0.238, 5.319, 16.247], [8.042, 0.948, 23.027], [1.108, 9.567, 16.667], [4.326, 5.016, 23.65], [5.667, 8.704, 16.61], [6.695, 10.292, 20.364], [9.258, 4.824, 14.848], [3.445, 3.163, 16.49], [3.483, 3.093, 23.819], [1.233, 10.169, 20.361], [9.287, 6.477, 20.16], [6.999, 7.214, 16.643], [5.555, 6.845, 23.932], [2.737, 1.224, 22.227], [1.69, 6.542, 22.387], [5.025, 1.311, 19.872], [5.431, 8.392, 21.866], [6.015, 4.371, 24.436], [1.588, 8.325, 18.739], [2.598, 6.552, 18.625], [4.892, 3.168, 20.425], [10.48, 8.213, 19.968], [6.844, 2.886, 23.517], [3.912, 1.238, 15.378], [8.584, 0.561, 18.488], [3.327, 1.589, 18.786], [1.571, 8.296, 15.277], [1.32, 6.472, 20.326], [7.572, 1.631, 16.874], [4.218, 10.315, 13.792], [3.662, 4.72, 18.503], [0.264, 2.422, 14.616], [3.795, 10.202, 16.757], [0.074, 2.013, 10.756], [6.643, 8.906, 18.524], [3.983, 9.915, 19.752], [5.185, 4.59, 16.411], [0.917, 1.276, 18.292], [5.84, 3.206, 12.208], [6.148, 2.985, 15.745], [8.567, 6.35, 13.678], [4.883, 7.932, 14.966], [1.194, 2.378, 12.249], [6.631, 0.002, 16.114], [7.228, 1.531, 12.81], [5.913, 5.515, 14.452], [10.298, 7.172, 15.013]]}, "structure_after_r2SCAN": {"cell_angstrom": [10.5, 10.5, 30.0], "elements": "Si Si O O Si O Si O Si Si O O O O O O Si O O Si O O Si O O O O O Si O O O O Si O O Si Si O O Si O Si Si O O Si Si O O O O O O Si O O O O O O O Si O O Si O Si Si O O Si O O O O O O Hf O Hf O O O Hf O O O O O O O Hf O O Hf O O O Hf O Hf Hf Hf Hf O Hf O Hf Hf O Hf O O O O O Hf O O Hf Hf O O Hf Hf O O O O O O O O O Hf Hf O O O Hf O Hf Hf Po O O Po O Po O O Po O Po O O Po O O O Po O O O Po O O", "tags": "010100001110000111011110010011111110011000011100010101100011100111101110222111122111211111221222111121221221211221212112212121111211122211211112111111111111111111111111", "positions_angstrom": [[4.026, 0.804, 6.213], [8.652, 4.822, 10.493], [7.85, 9.579, 5.367], [8.072, 6.158, 9.825], [6.425, 9.243, 6.124], [7.815, 1.216, 8.58], [9.622, 6.257, 6.042], [5.628, 2.714, 8.86], [4.956, 8.013, 10.858], [4.27, 3.057, 11.786], [1.959, 5.52, 11.796], [0.784, 2.546, 5.522], [5.471, 4.987, 5.573], [0.204, 5.222, 5.342], [9.85, 6.064, 7.661], [5.975, 7.767, 9.638], [6.984, 2.186, 9.593], [1.916, 9.773, 9.474], [6.724, 6.075, 7.634], [6.608, 6.363, 9.191], [10.176, 4.547, 9.822], [3.757, 3.797, 10.408], [2.602, 5.068, 13.216], [9.876, 7.841, 5.695], [8.093, 5.905, 5.532], [4.673, 9.577, 11.069], [2.8, 4.302, 5.461], [1.184, 4.244, 7.534], [5.17, 6.892, 13.669], [6.424, 5.152, 17.93], [1.618, 6.164, 9.215], [3.701, 6.199, 13.626], [7.919, 3.475, 9.951], [4.736, 4.041, 9.156], [5.65, 5.218, 9.759], [3.598, 0.368, 7.746], [8.024, 10.09, 8.49], [2.111, 6.649, 10.675], [5.614, 7.412, 12.204], [4.524, 2.376, 6.057], [1.084, 0.961, 5.825], [5.212, 10.276, 5.74], [9.383, 9.387, 5.936], [8.855, 9.326, 11.456], [3.407, 3.666, 13.046], [3.862, 1.521, 11.49], [1.238, 4.073, 5.923], [2.177, 0.593, 8.535], [4.113, 4.438, 7.714], [8.995, 8.69, 18.362], [6.049, 7.687, 5.726], [3.601, 7.209, 10.523], [2.629, 0.649, 5.344], [8.261, 9.444, 9.942], [8.026, 9.988, 19.002], [6.734, 9.429, 7.727], [9.28, 9.691, 7.542], [1.032, 0.646, 7.413], [8.032, 10.138, 12.572], [8.711, 5.006, 12.088], [1.157, 7.869, 11.123], [10.432, 10.447, 5.244], [4.257, 4.004, 6.156], [6.777, 1.213, 10.853], [1.911, 1.855, 9.488], [1.347, 9.442, 10.948], [10.377, 10.145, 11.204], [0.467, 5.274, 8.554], [3.862, 10.546, 12.086], [9.089, 7.85, 11.984], [2.321, 9.98, 12.119], [6.55, 6.152, 6.04], [5.57, 10.112, 23.67], [8.035, 8.693, 22.328], [3.02, 10.236, 23.784], [0.572, 3.495, 16.344], [6.131, 1.97, 18.15], [0.234, 1.615, 21.736], [2.081, 3.266, 17.907], [10.543, 10.264, 23.827], [9.871, 1.69, 23.474], [9.374, 5.731, 17.557], [0.303, 8.524, 21.785], [9.096, 1.615, 14.929], [9.638, 5.027, 23.341], [1.483, 4.965, 14.341], [1.909, 1.392, 14.74], [6.676, 6.902, 19.892], [9.37, 3.311, 19.551], [0.29, 5.044, 21.707], [3.131, 6.894, 23.711], [8.059, 4.841, 22.157], [2.34, 10.489, 18.137], [0.635, 3.352, 23.62], [8.504, 6.719, 23.802], [6.791, 10.298, 22.101], [4.416, 7.999, 17.655], [1.47, 3.4, 19.94], [5.521, 5.371, 21.717], [7.877, 6.89, 18.11], [5.599, 1.637, 21.865], [5.196, 8.566, 19.559], [4.274, 8.576, 23.222], [1.964, 3.348, 22.095], [10.226, 1.518, 19.646], [2.787, 8.603, 21.808], [1.676, 10.299, 22.177], [9.075, 2.292, 12.208], [4.326, 1.39, 23.475], [10.379, 5.043, 19.624], [2.06, 6.903, 16.304], [9.696, 8.368, 23.379], [0.444, 6.779, 23.683], [9.2, 10.169, 20.236], [2.865, 5.141, 21.867], [4.013, 6.909, 19.912], [5.852, 2.08, 24.482], [5.221, 5.253, 19.666], [1.268, 5.222, 18.018], [8.722, 3.299, 24.183], [7.0, 6.668, 22.284], [0.311, 5.553, 16.071], [8.11, 1.209, 22.753], [1.134, 9.831, 16.416], [4.394, 5.277, 23.376], [5.738, 8.956, 16.336], [6.718, 10.521, 20.087], [9.299, 4.93, 14.775], [3.423, 3.417, 16.258], [3.55, 3.354, 23.545], [1.264, 10.418, 20.076], [9.311, 6.744, 19.961], [7.13, 7.493, 16.358], [5.623, 7.106, 23.658], [2.804, 1.485, 21.953], [1.758, 6.803, 22.113], [5.013, 1.575, 19.644], [5.493, 8.644, 21.59], [6.082, 4.632, 24.162], [1.63, 8.558, 18.472], [2.653, 6.818, 18.372], [4.758, 3.44, 20.154], [10.521, 8.462, 19.719], [6.912, 3.146, 23.243], [3.899, 1.473, 15.137], [8.617, 0.811, 18.217], [3.355, 1.812, 18.469], [1.559, 8.483, 15.098], [1.353, 6.719, 20.052], [7.567, 1.915, 16.668], [4.461, 10.588, 13.574], [3.8, 5.013, 18.138], [0.231, 2.692, 14.409], [3.833, 10.416, 16.471], [0.101, 2.101, 10.612], [6.694, 9.177, 18.235], [4.017, 10.158, 19.474], [5.085, 4.768, 16.309], [0.92, 1.499, 18.022], [5.806, 3.2, 12.198], [6.069, 3.166, 15.605], [8.474, 6.391, 13.605], [4.992, 8.101, 14.71], [1.195, 2.567, 12.078], [6.632, 0.298, 15.859], [7.315, 1.571, 12.786], [6.326, 5.833, 14.097], [10.335, 7.422, 15.028]]}, "run_times": ["melt and quench of 2 cells with the learned potential PET-MAD, 64 runs (168 atoms): 2,073 to 5,626 s each on 4 vCPUs (AMD EPYC, Intel Xeon).", "r²SCAN relaxation, 128 runs (168 atoms): 518 to 2,267 s each on 16 vCPUs (AMD EPYC, Intel Xeon).", "HSE06 single point, 4 runs (168 atoms): 678 to 897 s each on 16 vCPUs (AMD EPYC)."]}